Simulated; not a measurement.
{"formula": "Mn5SiB2", "space_group": "I4/mcm", "property": "orbital make-up of the electronic states", "method": {"name": "r²SCAN, with Löwdin's projections of the states", "program": "our DFT code", "known_error": "In our tests on 61 crystals, our DFT code and VASP agreed within 0.05 eV on a centre and 1 point on a share nine times in ten, but another choice of orbitals often changes a share by 10 to 60% of itself, and typically moves a centre by 0.1 eV, or by 0.3 for an early metal's d and 0.7 for a metal's p."}, "notes": ["Our DFT code projects the states on free atoms' orbitals, made orthogonal by Löwdin's method, and our own script averages over energy, so counts and shares are approximate.", "A shell's centre is the mean energy of the middle 80% of its filled states, over all its element's atoms, and its marks are the means around their 10% and 90% points. Its count includes its share of the bonds, so a formally empty shell has one too.", "Energies are from the Fermi level, and states are counted down to −12 eV, or −17 for Si 3p and B 2p. A shell may have gaps between its marks, so its centre is a mean and needn't be a level. Weight in a distant band can pull a mark far out, and the centre too.", "Densities of states are of both spins, and are converged to about 5%, except beside narrow peaks and in dips. Those at the Fermi level are averaged over about 0.1 eV, so beside a steep edge they take in its tail.", "The rest of the states lies in shells that aren't named, such as most elements' outer s, or in no orbital, as between the atoms. Most metals' empty p shells aren't projected on, so their neighbours' counts and shares take in part of that weight.", "The remaining notes are on the crystal's structure and ground state.", "r²SCAN can give a metal moments that are too large, or that the real one lacks, and can choose the wrong order."], "structure": {"cell": {"a": 5.584, "c": 10.397}, "sites": [["Mn", "4c", 0, 0, 0], ["Mn", "16l", 0.1698, 0.6698, 0.1364], ["Si", "4a", 0, 0, 0.25], ["B", "8h", 0.3816, 0.8816, 0]], "relaxed_in": "r²SCAN", "starting_structure": "a calculated one from the Materials Project"}, "values": {"filled_shells": {"Mn 3d": {"electrons_per_atom": 5.9, "centre_eV": -2.46, "lower_mark_eV": -5.1, "upper_mark_eV": -0.7}, "Si 3p": {"electrons_per_atom": 3.1, "centre_eV": -4.3, "lower_mark_eV": -6.6, "upper_mark_eV": -2.3}, "B 2p": {"electrons_per_atom": 2.7, "centre_eV": -4.58, "lower_mark_eV": -8.2, "upper_mark_eV": -2.1}}, "states_at_the_fermi_level_per_eV_per_atom": 0.52, "mean_states_per_eV_per_atom_in_ranges_from_the_fermi_level": {"−1.5 to 0 eV": 0.84, "−0.3 to 0 eV": 0.52, "0 to 0.3 eV": 0.48, "0 to 1.5 eV": 0.63}, "shares_at_the_fermi_level_percent": {"Mn 3d": 87, "B 2p": 4, "Si 3p": 4, "the rest": 6}, "states_at_the_fermi_level_per_eV_per_atom_of_its_element": {"Mn 3d": 0.72, "Si 3p": 0.15, "B 2p": 0.089}}, "ground_state": {"method": "r²SCAN", "program": "our DFT code", "energy_above_hull_meV_per_atom": 28, "magnetic_order": "ferromagnetic"}, "notes_on_the_results": {"notes": ["Within 1.5 eV of the Fermi level the density of states, per eV and atom and averaged over about 0.1 eV, is highest (1.39) at −1.40 eV. It stays above half of that from −2.18 to −0.73 eV. Within 1.5 eV of the Fermi level it is lowest (0.38) at −0.55 eV."]}, "run_times": {"this_property": ["Our DFT code, r²SCAN single point with density of states (16 atoms, 7×7×7 k-mesh, 14×14×14 k-mesh for the density of states, spin-polarised): 52 s on 16 vCPUs (AMD EPYC)."]}}